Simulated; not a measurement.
{"formula": "Fe2Al9Si4O24", "space_group": "C2/m", "property": "band gap", "method": {"name": "HSE06, without phonons or spin–orbit coupling", "program": "dft", "known_error": "In our tests on 44 magnetic insulators of 3d metals, HSE06 missed the measured gap, mostly an edge of absorption, by 0.7 eV on average, and was usually too wide."}, "notes": ["Whether the gap is direct is judged in the zone of the magnetic cell, which is twice as large as the crystal's primitive cell and folds its bands.", "HSE06 can hold up moments and open a false gap in a compound that is really a metal, as many with one d electron or a mixed valence are.", "The remaining notes are on the crystal's structure and ground state.", "r²SCAN+U can choose the wrong magnetic order, or give one to a crystal that really has none."], "structure": {"cell": {"a": 7.791, "b": 16.629, "c": 5.648, "beta": 90.62}, "sites": [["Fe", "4i", 0.3839, 0, 0.2557], ["Al", "2a", 0, 0, 0], ["Al", "4g", 0, 0.3238, 0], ["Al", "4h", 0, 0.3233, 0.5], ["Al", "8j", 0.2394, 0.087, 0.7369], ["Si", "8j", 0.133, 0.1646, 0.2429], ["O", "4i", 0.2333, 0, 0.9664], ["O", "4i", 0.2629, 0, 0.537], ["O", "8j", 0.0004, 0.088, 0.768], ["O", "8j", 0.0214, 0.2485, 0.25], ["O", "8j", 0.0213, 0.3986, 0.2482], ["O", "8j", 0.2439, 0.3384, 0.9887], ["O", "8j", 0.2465, 0.339, 0.5183]], "relaxed_in": "r²SCAN+U (U = 2.5 eV on Fe)", "starting_structure": "a calculated one from the Alexandria database"}, "values": {"band_gap_eV": 0.67, "gap_type": "direct", "least_direct_gap_eV": 0.67, "sizes_of_the_largest_moments_within_atomic_spheres_μB": {"Fe": 3.57, "O": 0.16}}, "ground_state": {"method": "r²SCAN+U", "program": "dft", "energy_above_hull_meV_per_atom": 13, "band_gap_eV": 0.24, "magnetic_order": "antiferromagnetic"}, "run_times": {"this_property": ["HSE06 single point with band energies, 3 runs (78 atoms, 12 k-points, spin-polarised): from 2.5 min to 2.9 min (both of those: bands at 4 k-points) on 32 vCPUs (AMD EPYC), summing to 8.2 min.", "PBEsol+U single point, 2 runs (78 atoms, 6 k-points, spin-polarised): 28 to 49 s each on 4 vCPUs (AMD EPYC).", "PBEsol+U search for the lowest filling of the orbitals (78 atoms, 6 k-points, spin-polarised, light settings): 2.2 min on 16 vCPUs (AMD EPYC).", "Together these used 5.0 vCPU-hours."]}}